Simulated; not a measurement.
{"formula": "Ca5Ga4", "space_group": "C2/m", "property": "orbital make-up of the electronic states", "method": {"name": "r²SCAN, with Löwdin's projections of the states", "program": "our DFT code", "known_error": "In our tests on 61 crystals, our DFT code and VASP agreed within 0.05 eV on a centre and 1 point on a share nine times in ten, but another choice of orbitals often changes a share by 10 to 60% of itself, and typically moves a centre by 0.1 eV, or by 0.3 for an early metal's d and 0.7 for a metal's p."}, "notes": ["Our DFT code projects the states on free atoms' orbitals, made orthogonal by Löwdin's method, and our own script averages over energy, so counts and shares are approximate.", "A shell's centre is the mean energy of the middle 80% of its filled states, over all its element's atoms, and its marks are the means around their 10% and 90% points. Its count includes its share of the bonds, so a formally empty shell has one too.", "Energies are from the Fermi level, and states are counted down to −17 eV. A shell may have gaps between its marks, so its centre is a mean and needn't be a level. Weight in a distant band can pull a mark far out, and the centre too.", "Densities of states are of both spins, and are converged to about 5%, except beside narrow peaks and in dips. Those at the Fermi level are averaged over about 0.1 eV, so beside a steep edge they take in its tail.", "The rest of the states lies in shells that aren't named, such as most elements' outer s, or in no orbital, as between the atoms. Most metals' empty p shells aren't projected on, so their neighbours' counts and shares take in part of that weight.", "The empty d shell of Ca is projected on for the shares, and not for the counts.", "The d shell of Ca is wide enough to take in part of the neighbours' states, so its weight at the Fermi level can be too high."], "values": {"filled_shells": {"Ga 4s": {"electrons_per_atom": 1.4, "centre_eV": -5.87, "lower_mark_eV": -7.8, "upper_mark_eV": -2.7}, "Ga 4p": {"electrons_per_atom": 3.1, "centre_eV": -1.45, "lower_mark_eV": -4.6, "upper_mark_eV": -0.2}}, "states_at_the_fermi_level_per_eV_per_atom": 0.58, "mean_states_per_eV_per_atom_in_ranges_from_the_fermi_level": {"−1.5 to 0 eV": 0.69, "−0.3 to 0 eV": 0.8, "0 to 0.3 eV": 0.5, "0 to 1.5 eV": 0.54}, "shares_at_the_fermi_level_percent": {"Ga 4p": 55, "Ca 3d": 37, "Ga 4s": 1, "the rest": 6}, "states_at_the_fermi_level_per_eV_per_atom_of_its_element": {"Ca 3d": 0.39, "Ga 4s": 0.018, "Ga 4p": 0.72}}, "structure": {"cell": {"a": 10.818, "b": 4.682, "c": 10.561, "beta": 113.33}, "sites": [["Ca", "2a", 0, 0, 0], ["Ca", "4i", 0.1061, 0, 0.398], ["Ca", "4i", 0.246, 0, 0.8268], ["Ga", "4i", 0.3954, 0, 0.3832], ["Ga", "4i", 0.4464, 0, 0.1702]], "relaxed_in": "r²SCAN", "starting_structure": "a calculated one from the Alexandria database"}, "ground_state": {"method": "r²SCAN", "program": "our DFT code", "energy_above_hull_meV_per_atom": 33, "magnetic_order": "none"}, "notes_on_the_results": {"notes": ["Within 1.5 eV of the Fermi level the density of states, per eV and atom and averaged over about 0.1 eV, is highest (0.90) at −0.30 eV. It stays above half of that from −1.53 to +0.62 eV, which reaches beyond those 1.5 eV. Within 1.5 eV of the Fermi level it is lowest (0.37) at +0.75 eV."]}, "run_times": {"this_property": ["Our DFT code, r²SCAN single point with density of states, 2 runs (9 atoms, 9×9×9 k-mesh, 16×16×16 k-mesh for the density of states): 86 to 89 s each on 16 vCPUs (AMD EPYC).", "Of these, the runs added for the analysis of the shells (methods run: r²SCAN) used 23 vCPU-minutes.", "Of these, the runs added for the analysis of the Fermi level (methods run: r²SCAN) used 24 vCPU-minutes.", "A calculation may also rest on runs that weren't added for it."]}}